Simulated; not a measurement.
{"material": "amorphous Si₉₂Al₈ oxide", "nominal_atomic_percent": {"Al": 2.7, "O": 66.22, "Si": 31.08}, "how_its_cells_were_made": "The learned potential PET-MAD-S 1.6 cooled 6 melts of about 100 atoms (starting temperature 4400 to 4500 K) at 96 to 99 K/ps, with its pressure corrected to DFT's, to 45% of their starting temperature, and then to 300 K in a few ps. VASP, in r²SCAN+rVV10 without spin, then relaxed each glass's atoms and volume at 0 K. Springs kept the hot anions from pairing. So fast a quench leaves more disorder than a real glass has, and the composition may really crystallise or unmix.", "cell": "Number 6 of 6. One cell's values scatter about the glass's.", "atoms_in_the_cell": {"Al": 2, "O": 67, "Si": 32}, "structure": {"method": "A learned potential's quench, last relaxed in r²SCAN+rVV10 by our DFT code.", "cubic_cell_side_angstrom": 11.485, "positions_angstrom": {"Al": [[8.13, 11.45, 4.84], [2.86, 1.59, 11.42]], "O": [[1.58, 1.5, 4.55], [5.81, 3.57, 4.38], [6.45, 11.07, 4.6], [7.05, 6.28, 6.77], [5.07, 9.07, 8.55], [1.73, 7.32, 3.24], [6.58, 8.64, 1.82], [7.07, 7.48, 9.64], [8.37, 10.67, 1.77], [5.79, 2.0, 8.91], [7.68, 3.18, 2.49], [6.56, 3.03, 11.14], [4.59, 1.26, 11.24], [1.57, 9.38, 0.87], [10.97, 8.25, 4.37], [9.54, 1.59, 1.44], [1.79, 10.8, 3.07], [7.85, 9.8, 9.34], [3.14, 5.24, 2.39], [2.64, 7.11, 0.71], [3.34, 3.32, 5.29], [5.31, 3.84, 1.85], [2.75, 8.74, 10.01], [9.12, 0.65, 8.8], [7.78, 3.78, 7.22], [6.37, 5.72, 11.45], [4.82, 10.38, 2.64], [2.34, 1.97, 9.79], [3.83, 0.21, 4.56], [0.58, 9.11, 7.38], [5.22, 4.43, 6.75], [8.34, 0.68, 6.39], [9.75, 4.55, 5.69], [2.72, 2.78, 1.28], [8.33, 7.6, 4.85], [3.79, 0.62, 7.96], [9.13, 10.08, 4.59], [11.06, 10.89, 1.69], [1.82, 0.41, 0.6], [9.81, 5.06, 8.3], [1.27, 7.02, 5.79], [8.51, 8.61, 0.11], [1.39, 11.41, 8.33], [4.16, 4.45, 11.39], [9.7, 7.51, 9.6], [4.54, 6.84, 9.69], [4.27, 7.7, 2.69], [4.29, 9.11, 0.5], [7.26, 8.84, 6.98], [0.69, 3.75, 5.29], [1.69, 10.7, 5.73], [10.82, 11.45, 6.83], [5.39, 1.86, 6.31], [6.34, 5.06, 8.99], [0.36, 6.73, 8.23], [7.07, 0.49, 10.6], [9.12, 8.28, 2.56], [5.58, 1.41, 2.9], [9.55, 11.14, 11.06], [11.29, 5.71, 3.91], [10.09, 2.51, 7.34], [2.87, 7.69, 7.71], [6.24, 11.21, 7.76], [1.86, 2.24, 7.15], [10.23, 3.38, 3.35], [8.69, 1.27, 3.87], [9.48, 7.38, 7.09]], "Si": [[2.93, 6.86, 2.29], [9.39, 3.95, 7.15], [8.41, 11.37, 9.96], [0.57, 7.07, 4.33], [3.57, 4.07, 1.39], [8.02, 7.51, 6.41], [4.9, 3.27, 5.68], [0.74, 10.69, 7.04], [2.33, 1.25, 8.37], [1.2, 10.81, 1.55], [1.87, 2.7, 5.6], [9.08, 2.35, 2.82], [3.81, 8.1, 8.96], [6.03, 6.3, 9.95], [8.11, 9.07, 1.61], [5.21, 0.02, 3.72], [9.6, 0.95, 7.27], [5.75, 4.26, 0.24], [6.18, 2.89, 2.98], [10.24, 6.63, 8.31], [6.61, 4.87, 7.41], [9.66, 11.48, 1.17], [2.78, 8.63, 0.13], [5.01, 8.96, 1.95], [6.49, 9.68, 8.1], [5.92, 1.65, 10.49], [2.22, 0.03, 4.44], [10.86, 4.29, 4.53], [1.3, 7.67, 7.27], [8.38, 8.28, 10.07], [9.41, 8.6, 4.12], [5.3, 1.05, 7.7]]}}, "density": {"method": "The volume that VASP's r²SCAN+rVV10 gave after the learned potential's quench.", "known_error": "It was 4% from the measured density (root mean square) in 45 oxide glasses and dense films.", "g_per_cm3": 2.22}, "thermal_conductivity": {"method": "Calculated by the harmonic theory of Allen and Feldman, in r²SCAN+rVV10 without spin, by our plane-wave PAW DFT code. That relaxed the cell's atoms again at its volume, to 0.003 eV/Å, and found its force constants by perturbation theory, at 500 eV and Γ. They were interpolated to 4×4×4 wavevectors, with the long-ranged forces of the Born charges. A mode's diffusivity sums its couplings to the others by the heat flux, and we gave that sum's delta function a Gaussian's standard deviation of 1.5 meV, which is four spacings of the lower half of the modes. The modes have Bose–Einstein statistics, and the structure is frozen at every temperature. Anharmonicity, the long free paths of sound waves, any electrons' heat and a film's interfaces are left out.", "known_error": "It usually reads low, and it failed its check on films. For about 55 bulk oxide glasses at room temperature, it gave a median 0.8 of the measured value, and 0.65 to 1.1 for eight in ten. About a quarter of those were measured as diffusivities, which we multiplied by our own heat capacities. For 19 oxide and nitride films the median was 0.8 too, but that range was 0.5 to 1.6, and it predicted the changes between one laboratory's films no better than assuming none. In–Zn and In–Ga–Zn oxides read 0.45 to 0.75, and no oxide of Hf or Zr could be checked. Other temperatures are nearly unchecked, and the cold values can be much lower still, as Si₃N₄'s was at 100 K.", "at_300_k_w_per_m_k": 0.988, "along_x_y_and_z_at_300_k_w_per_m_k": [1.07, 0.946, 0.95], "by_temperature_w_per_m_k": {"100 K": 0.494, "150 K": 0.689, "200 K": 0.823, "250 K": 0.918, "300 K": 0.988, "400 K": 1.08, "500 K": 1.15, "600 K": 1.19}}, "dielectric_response": {"method": "Perturbation theory in r²SCAN+rVV10 by our DFT code, on a shifted 2×2×2 mesh, with the ions' part from the harmonic modes at Γ. One soft mode can dominate that part in a cell.", "known_error": "These weren't themselves checked against measurements. In 356 oxide cells both constants were a median 2% above those of a method in VASP, whose static constant erred by about 25% against measured oxides. That one was 1.6 to 1.8 times too high for five of nine films with much La or Zr, and only 0.4 to 0.6 of the four highest measured constants, those of Nb₂O₅, SrTa₂O₆, LaLuO₃ and a bismuth borate.", "electronic_dielectric_constant": 2.15, "static_dielectric_constant": 3.94, "mean_born_charges_e": {"Al": 2.66, "O": -1.61, "Si": 3.21}}, "run_times": ["r²SCAN+rVV10 relaxation, perturbation theory with a field and Allen–Feldman sums in our DFT code (101 atoms): 411 s on 16 vCPUs (AMD EPYC)."]}